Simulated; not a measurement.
{"formula": "RhPt12Zn3", "space_group": "P4/mmm", "property": "electric field gradients and quadrupole couplings", "method": {"name": "r²SCAN", "program": "dft", "known_error": "In our tests on 74 crystals, none a known magnet or with a U, 83 quadrupole couplings lay typically 10% from the measured ones, but small ones can be far off, and in four salts with nearly degenerate d orbitals Fe's Mössbauer splittings were mostly 1.6 to 3 times too large."}, "notes": ["Spin–orbit coupling is left out, which can move the gradients at and beside Pt. In our tests it moved some heavy elements' by next to nothing, and Bi's in Bi₂Se₃ by over half.", "The gradients are those of the magnetic state, whose order, uneven filling of the orbitals or slight distortion can give a site a gradient or an asymmetry that the structure's symmetry forbids.", "The remaining notes are on the crystal's structure and ground state.", "The magnetic orders were compared without spin–orbit coupling, which is strong on Rh, and can change which is lowest.", "r²SCAN can give a metal moments that are too large, or that the real one lacks, and can choose the wrong order."], "caution": "Some of these results are doubtful; see the notes after them.", "structure": {"cell": {"a": 3.9, "c": 15.585}, "sites": [["Rh", "1a", 0, 0, 0], ["Pt", "1c", 0.5, 0.5, 0], ["Pt", "1d", 0.5, 0.5, 0.5], ["Pt", "2h", 0.5, 0.5, 0.2505], ["Pt", "4i", 0, 0.5, 0.126], ["Pt", "4i", 0, 0.5, 0.3754], ["Zn", "1b", 0, 0, 0.5], ["Zn", "2g", 0, 0, 0.2519]], "relaxed_in": "r²SCAN", "starting_structure": "a calculated one from the Alexandria database"}, "values": {"sites": null}, "ground_state": {"method": "r²SCAN", "program": "dft", "energy_above_hull_meV_per_atom": 0, "magnetic_order": "antiferromagnetic", "kind_of_order_is_decided_in_this_method": false}, "notes_on_the_results": {"notes": ["The gradients are for atoms at rest. Vzz is the tensor's principal value of largest size, in 10²¹ V/m², and η its asymmetry. A site's number counts its element's sites in the structure's order. None is given as a value, since a gradient at Pt didn't settle.", "The gradient at Pt1 didn't settle, since its Vzz of about −0.72 changes by 0.19 on a coarser mesh of k-points.", "At Pt2, Vzz = −10.6 along c and η = 0. A coarser mesh of k-points changes it by 6%.", "At Pt3, Vzz = −9.42 along c and η = 0.", "At Pt4, Vzz = −4.78 at right angles to c and η = 0.52. A coarser mesh of k-points changes it by 10%.", "At Pt5, Vzz = −10.5 at right angles to c and η = 0.06.", "By Löwdin's projections, Pt2's d orbitals hold 9.04 electrons, and dxy + dx²−y² − (dxz + dyz)/2 − dz² is +0.12, with z along the axis of Vzz; Pt3's d orbitals hold 9.06 electrons, and dxy + dx²−y² − (dxz + dyz)/2 − dz² is +0.12, with z along the axis of Vzz; Pt5's d orbitals hold 9.05 electrons, and dxy + dx²−y² − (dxz + dyz)/2 − dz² is +0.12, with z along the axis of Vzz. These counts move charge from anions to cations, so they compare only between sites with like neighbours, and to about 0.03 electron. A positive imbalance makes Vzz more positive, but uneven p orbitals, which aren't counted, often outweigh it.", "Vzz at other sites: Rh +2.03, Zn1 −0.07, Zn2 −0.12. Vzz at Zn1 is unsure, since it changes much with the k-points.", "At another element's site that isn't called unsure, a coarser mesh of k-points may change the gradient by up to a quarter, or by 0.04 × 10²¹ V/m² where it is small.", "The remaining notes are on the crystal's structure and ground state.", "The magnetic order is undecided, since the lowest states are too close to rank with confidence."]}, "run_times": {"this_property": ["r²SCAN single point with electric field gradients, 2 runs (32 atoms, spin-polarised, 800 eV cutoff): 5.6 min (128 k-points) and 8.3 min (242 k-points) on 16 vCPUs.", "r²SCAN single point (32 atoms, 576 k-points, spin-polarised): 8.9 min on 16 vCPUs (Intel Xeon).", "Together these used 6.1 vCPU-hours."]}}